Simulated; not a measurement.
{"formula": "Ti3ZnCN", "space_group": "P-3m1", "property": "Bader charges", "method": {"name": "r²SCAN, with Bader's analysis of the density", "program": "our DFT code", "known_error": "In our tests on over 100 crystals, our DFT code's and VASP's mean charges of an element differed by 0.01 e in the median, and by about 0.3 e at most, in perchlorates, where our DFT code's match a calculation with all the electrons."}, "notes": ["Sites are numbered by element in the order of the structure's list, and are given only where an element's atoms differ by 0.05 e or more.", "A Bader charge is not an oxidation state: in a salt it's usually smaller, and in an alloy it also counts how the atoms share the space.", "Our own script averages the atoms' charges, and gives any maximum of the density on a bond between two like atoms of a non-metal or metalloid to those atoms.", "Electrons between the atoms, as in an electride, count as an atom's unless the density has a maximum there."], "values": {"mean_charges_e": {"Ti": 1.58, "Zn": -0.91, "C": -1.95, "N": -1.88}, "charges_of_unlike_sites_e": {"Ti1": 1.71, "Ti2": 1.74, "Ti3": 1.49, "Ti4": 1.52}, "mean_basin_volumes_Å3": {"Ti": 9.3, "Zn": 21.3, "C": 12.7, "N": 11.5}}, "structure": {"cell": {"a": 3.049, "c": 18.198}, "sites": [["Ti", "1a", 0, 0, 0], ["Ti", "1b", 0, 0, 0.5], ["Ti", "2d", "1/3", "2/3", 0.1253], ["Ti", "2d", "1/3", "2/3", 0.3693], ["Zn", "2c", 0, 0, 0.2462], ["C", "2d", "1/3", "2/3", 0.5716], ["N", "2d", "1/3", "2/3", 0.9315]], "relaxed_in": "r²SCAN", "starting_structure": "a calculated one from the Open Quantum Materials Database"}, "ground_state": {"method": "r²SCAN", "program": "our DFT code", "energy_above_hull_meV_per_atom": 68, "magnetic_order": "none"}, "run_times": {"this_property": ["Our DFT code, r²SCAN single point with Bader charges (12 atoms, 768 k-points): 29 s on 4 vCPUs (AMD EPYC)."]}}